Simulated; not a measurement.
{"material": "ScNi₅ on BeTe(001)", "family": "metallic compounds on III–V and II–VI semiconductors", "design": {"semiconductor": "BeTe", "face": "(001)", "contact": "ScNi5"}, "name": "ScNi₅ on BeTe(001)", "semiconductor": "BeTe", "semiconductor_face": "(001)", "contact": "ScNi5", "contact_structure": "relaxed from COD 1523295", "contact_space_group": "P6/mmm", "spin": "collinear, started from parallel moments", "terminating_element": null, "segregated_element": null, "method": "Periodic cells of alternating semiconductor and contact, each with two interfaces and its own orientation of the contact, which takes the strain. The learned potential PET-MAD chose each cell's endings and arrangement. Our DFT code then relaxed all but the semiconductor's middle in r²SCAN (PAW, 480 eV). A barrier joins r²SCAN's Fermi level to the bulk's HSE06 band edges through the electrostatic potential in that middle, with spin–orbit coupling in the valence edge. It and the interface energy are means of the cell's two interfaces. The interface energy is against the bulk semiconductor and the strained contact, whose strain energy is r²SCAN's, at the chemical potentials given, which are in the middle of any range that is left free, and against the pure element for any added atoms. What any stress in that crystal adds to their difference is taken out. The comparison with measurements doesn't test that strain energy. The interface energy with no reservoir has each cell at the potentials that favour it least, of those that the two crystals allow. A relaxation has settled once its forces are under 0.12 eV/Å and the next step promises under 0.03 eV, or once they are under 0.35 eV/Å and two steps have gained under 0.03 eV.", "check_against_measurements": {"summary": "This method failed its comparison with measurements on such contacts. Against 47 published barriers of cleanly laid contacts on III–V crystals, nearly all pure metals and two on an antimony-covered face, it was 0.30 eV off (root mean square), and 0.19 eV too low on average. The difference between two contacts on one crystal was 0.22 eV off, which is worse than the 0.17 eV of predicting none, though the difference between two semiconductors under one metal did beat that. These compounds, the ordered alloys and interface energies are unchecked. So these values are this method's, and aren't known to be a real contact's.", "properties": {}}, "notes": ["every interface is clean and at 0 K; the search lets the outer 3 to 4 Å of each crystal mix, which for a reactive metal can take up most or all of the contact, as that may be only 11 Å thick", "the search is short and can miss the lowest arrangement, and the barriers have no image lowering or band bending", "the k-mesh is shifted to leave out the zone's centre, so states at a band's very edge aren't sampled; a negative barrier means that the Fermi level lies in the band, and its size is rough", "VASP supplied the band edges' small steps from the k-mesh to the true extrema, and the spin–orbit shift", "the comparison with measurements above has no II–VI crystal; in a separate one, electron barriers on ZnS, ZnTe and CdTe were nearly 0.4 eV too low"], "caution": "Some of these results are doubtful; see the notes after them.", "electron_barrier_eV": 1.75, "hole_barrier_eV": 0.65, "hse06_band_gap_eV": 2.41, "interface_energy_J_per_m2": 0.17, "interface_energy_with_no_reservoir_J_per_m2": 0.81, "values_are": "means over the cells", "cells_without_a_result": 0, "barrier_standard_error_eV": 0.23, "barrier_standard_error_is": "from these cells' scatter", "chemical_potentials_against_the_elements_eV": {"Be": -0.47, "Te": -0.47, "Sc": -0.8, "Ni": -0.16}, "cells": [{"contact_face": "(11-20)", "contact_strains_percent": [2.2, -1.7], "area_angstrom2": 64.1, "formula": "Be32Ni53Sc15Te36", "electron_barrier_eV": 1.98, "hole_barrier_eV": 0.42, "interface_energy_J_per_m2": 0.11, "rough_electron_barriers_at_the_semiconductors_upper_and_lower_faces_from_the_field_in_its_middle_eV": [2.04, 1.93], "k_mesh": [4, 4, 1], "largest_force_eV_per_angstrom": 0.069, "relaxation_settled": true, "thickest_mixed_layer_angstrom": 2.5, "contact_atoms": 68, "contact_atoms_over_3.6_angstrom_from_the_semiconductors": 41, "structure_from_the_learned_potential": {"lattice_angstrom": [[8.005, 0.0, 0.0], [0.0, 8.005, 0.0], [1.974, 0.214, 38.086]], "species": ["Sc", "Sc", "Ni", "Ni", "Ni", "Ni", "Ni", "Ni", "Ni", "Ni", "Ni", "Ni", "Be", "Ni", "Sc", "Sc", "Ni", "Ni", "Ni", "Ni", "Te", "Te", "Be", "Te", "Te", "Sc", "Be", "Be", "Te", "Te", "Te", "Te", "Be", "Be", "Be", "Be", "Te", "Te", "Te", "Te", "Be", "Be", "Be", "Be", "Te", "Te", "Te", "Te", "Be", "Be", "Be", "Be", "Te", "Te", "Te", "Te", "Be", "Be", "Be", "Be", "Te", "Te", "Te", "Te", "Be", "Be", "Be", "Be", "Te", "Te", "Te", "Te", "Be", "Be", "Be", "Be", "Te", "Te", "Te", "Te", "Be", "Be", "Be", "Te", "Te", "Te", "Te", "Sc", "Sc", "Ni", "Ni", "Sc", "Sc", "Ni", "Be", "Ni", "Ni", "Ni", "Ni", "Ni", "Ni", "Ni", "Ni", "Ni", "Ni", "Sc", "Ni", "Sc", "Ni", "Ni", "Ni", "Ni", "Sc", "Sc", "Ni", "Ni", "Ni", "Ni", "Ni", "Ni", "Ni", "Ni", "Ni", "Ni", "Sc", "Sc", "Ni", "Ni", "Ni", "Ni", "Ni", "Ni", "Ni", "Ni", "Ni", "Ni"], "cartesian_positions_angstrom": [[1.987, 3.799, -15.553], [5.991, 3.736, -15.303], [5.988, 6.382, -15.304], [1.985, 6.419, -15.301], [5.986, 1.104, -15.299], [1.984, 1.125, -15.307], [3.99, 7.755, -15.264], [7.985, 7.755, -15.261], [3.917, 1.777, -14.071], [7.986, 5.712, -14.079], [0.042, 1.803, -14.115], [3.992, 5.728, -14.055], [1.976, 2.536, -13.383], [1.987, 4.828, -13.234], [2.003, 7.716, -13.162], [5.991, 7.7, -13.152], [5.993, 4.993, -12.998], [5.993, 2.35, -12.977], [3.986, 3.708, -12.639], [7.994, 3.708, -12.638], [4.053, 1.455, -11.488], [7.972, 1.443, -11.523], [5.991, 3.587, -11.245], [3.949, 5.878, -11.332], [0.058, 5.876, -11.337], [1.996, 3.414, -10.917], [6.005, 6.078, -9.716], [1.998, 6.124, -9.621], [6.007, 3.925, -8.674], [6.005, 0.092, -8.536], [2.0, 0.178, -8.515], [2.005, 4.141, -8.258], [7.99, 7.983, -7.121], [4.018, 7.983, -7.122], [4.086, 4.001, -7.05], [7.926, 4.001, -7.05], [4.031, 6.006, -5.656], [4.018, 1.988, -5.669], [-0.026, 6.006, -5.656], [-0.013, 1.988, -5.669], [6.004, 2.001, -4.245], [6.004, 6.004, -4.245], [2.001, 2.001, -4.245], [2.001, 6.004, -4.245], [6.004, 4.002, -2.83], [6.004, 8.005, -2.83], [2.001, 4.002, -2.83], [2.001, 8.005, -2.83], [0.0, 0.0, -1.415], [0.0, 4.002, -1.415], [4.002, 0.0, -1.415], [4.002, 4.002, -1.415], [0.0, 2.001, 0.0], [0.0, 6.004, 0.0], [4.002, 2.001, 0.0], [4.002, 6.004, 0.0], [2.001, 6.004, 1.415], [2.001, 2.001, 1.415], [6.004, 6.004, 1.415], [6.004, 2.001, 1.415], [2.001, 8.005, 2.83], [2.001, 4.002, 2.83], [6.004, 8.005, 2.83], [6.004, 4.002, 2.83], [4.002, 4.002, 4.245], [4.002, 0.0, 4.245], [8.005, 4.002, 4.245], [8.005, 0.0, 4.245], [3.994, 6.004, 5.667], [3.993, 1.999, 5.66], [0.005, 6.002, 5.652], [0.003, 2.001, 5.65], [6.0, 1.948, 7.061], [6.006, 6.053, 7.07], [1.994, 1.958, 7.094], [1.992, 6.046, 7.1], [6.162, 0.002, 8.482], [6.008, 3.993, 8.458], [1.967, 3.997, 8.49], [1.934, 0.001, 8.547], [4.078, 0.005, 9.56], [3.996, 3.998, 9.796], [7.976, 3.998, 9.911], [4.013, 6.029, 11.194], [4.01, 1.966, 11.196], [7.913, 5.984, 11.336], [7.94, 2.037, 11.416], [1.932, 7.971, 11.917], [5.978, -0.009, 12.338], [3.861, 6.764, 13.622], [3.9, 1.255, 13.609], [-0.096, 4.064, 13.584], [4.027, 4.023, 13.552], [0.005, 6.929, 13.718], [0.105, 1.225, 13.811], [1.96, 0.083, 14.496], [1.931, 2.387, 14.312], [1.931, 5.735, 14.462], [6.039, 1.69, 14.556], [5.95, 6.162, 14.588], [5.96, 3.948, 15.498], [3.973, 2.6, 15.682], [7.965, 2.593, 15.694], [3.959, 5.317, 15.724], [7.943, 5.329, 15.771], [4.244, 7.956, 15.934], [1.952, 3.969, 15.96], [7.714, -0.049, 16.03], [5.965, 2.053, 16.935], [1.967, 1.77, 16.726], [5.946, 5.868, 16.959], [1.959, 6.106, 16.842], [3.961, 3.967, 18.085], [-0.045, 3.967, 18.107], [3.955, 1.328, 18.117], [-0.037, 1.35, 18.146], [5.959, -0.034, 18.12], [1.951, -0.027, 18.182], [3.954, 6.618, 18.146], [-0.045, 6.594, 18.172], [5.968, 5.982, 19.306], [1.948, 5.938, 19.25], [5.967, 1.961, 19.287], [1.954, 2.039, 19.192], [3.952, -0.03, 20.444], [-0.032, -0.033, 20.451], [3.957, 5.333, 20.383], [-0.043, 5.288, 20.464], [5.956, 3.967, 20.434], [1.962, 3.969, 20.451], [3.956, 2.606, 20.384], [-0.041, 2.644, 20.445], [5.963, 1.978, 21.64], [1.956, 1.945, 21.589], [5.957, 5.95, 21.655], [1.961, 5.973, 21.624]]}, "structure_relaxed_in_r2scan": {"lattice_angstrom": [[8.005, 0.0, 0.0], [0.0, 8.005, 0.0], [1.974, 0.211, 38.159]], "species": ["Sc", "Sc", "Ni", "Ni", "Ni", "Ni", "Ni", "Ni", "Ni", "Ni", "Ni", "Ni", "Be", "Ni", "Sc", "Sc", "Ni", "Ni", "Ni", "Ni", "Te", "Te", "Be", "Te", "Te", "Sc", "Be", "Be", "Te", "Te", "Te", "Te", "Be", "Be", "Be", "Be", "Te", "Te", "Te", "Te", "Be", "Be", "Be", "Be", "Te", "Te", "Te", "Te", "Be", "Be", "Be", "Be", "Te", "Te", "Te", "Te", "Be", "Be", "Be", "Be", "Te", "Te", "Te", "Te", "Be", "Be", "Be", "Be", "Te", "Te", "Te", "Te", "Be", "Be", "Be", "Be", "Te", "Te", "Te", "Te", "Be", "Be", "Be", "Te", "Te", "Te", "Te", "Sc", "Sc", "Ni", "Ni", "Sc", "Sc", "Ni", "Be", "Ni", "Ni", "Ni", "Ni", "Ni", "Ni", "Ni", "Ni", "Ni", "Ni", "Sc", "Ni", "Sc", "Ni", "Ni", "Ni", "Ni", "Sc", "Sc", "Ni", "Ni", "Ni", "Ni", "Ni", "Ni", "Ni", "Ni", "Ni", "Ni", "Sc", "Sc", "Ni", "Ni", "Ni", "Ni", "Ni", "Ni", "Ni", "Ni", "Ni", "Ni"], "cartesian_positions_angstrom": [[1.983, 3.791, -15.587], [5.989, 3.738, -15.296], [5.988, 6.405, -15.342], [1.986, 6.403, -15.312], [5.986, 1.089, -15.348], [1.985, 1.139, -15.308], [3.977, 7.755, -15.273], [8.0, 7.756, -15.275], [3.943, 1.807, -14.127], [7.974, 5.689, -14.132], [0.018, 1.826, -14.163], [4.005, 5.697, -14.113], [1.978, 2.528, -13.392], [1.987, 4.819, -13.282], [2.004, 7.7, -13.168], [5.989, 7.73, -13.178], [5.992, 5.049, -12.974], [5.993, 2.376, -12.989], [3.991, 3.734, -12.686], [7.988, 3.735, -12.689], [4.017, 1.477, -11.519], [8.0, 1.469, -11.55], [5.987, 3.618, -11.26], [3.939, 5.884, -11.345], [0.059, 5.882, -11.351], [1.997, 3.473, -10.929], [6.004, 6.076, -9.699], [1.997, 6.087, -9.573], [6.003, 3.922, -8.675], [6.004, 0.091, -8.523], [1.998, 0.144, -8.496], [2.001, 4.085, -8.245], [7.988, 7.979, -7.106], [4.017, 7.98, -7.109], [4.093, 4.006, -7.036], [7.914, 4.005, -7.035], [4.031, 6.009, -5.652], [4.019, 1.988, -5.667], [-0.028, 6.008, -5.651], [-0.017, 1.986, -5.666], [6.004, 2.001, -4.245], [6.004, 6.004, -4.245], [2.001, 2.001, -4.245], [2.001, 6.004, -4.245], [6.004, 4.002, -2.83], [6.004, 8.005, -2.83], [2.001, 4.002, -2.83], [2.001, 8.005, -2.83], [0.0, 0.0, -1.415], [0.0, 4.002, -1.415], [4.002, 0.0, -1.415], [4.002, 4.002, -1.415], [0.0, 2.001, 0.0], [0.0, 6.004, 0.0], [4.002, 2.001, 0.0], [4.002, 6.004, 0.0], [2.001, 6.004, 1.415], [2.001, 2.001, 1.415], [6.004, 6.004, 1.415], [6.004, 2.001, 1.415], [2.001, 8.005, 2.83], [2.001, 4.002, 2.83], [6.004, 8.005, 2.83], [6.004, 4.002, 2.83], [4.002, 4.002, 4.245], [4.002, 0.0, 4.245], [8.005, 4.002, 4.245], [8.005, 0.0, 4.245], [3.994, 6.002, 5.665], [3.992, 2.003, 5.66], [0.002, 6.004, 5.657], [0.002, 2.0, 5.655], [5.996, 1.947, 7.054], [6.001, 6.057, 7.064], [1.996, 1.958, 7.085], [1.995, 6.047, 7.089], [6.134, 0.006, 8.486], [6.01, 3.995, 8.448], [1.968, 4.0, 8.484], [1.916, 0.002, 8.543], [4.053, 0.004, 9.548], [4.002, 3.997, 9.777], [7.973, 3.997, 9.878], [4.014, 6.021, 11.2], [4.01, 1.974, 11.201], [7.913, 5.982, 11.321], [7.939, 2.036, 11.39], [1.934, 7.964, 11.895], [5.983, -0.011, 12.278], [3.86, 6.773, 13.636], [3.898, 1.239, 13.619], [-0.067, 4.061, 13.577], [4.002, 4.017, 13.562], [0.016, 6.922, 13.72], [0.107, 1.224, 13.787], [1.96, 0.07, 14.461], [1.951, 2.368, 14.352], [1.939, 5.724, 14.454], [6.034, 1.682, 14.551], [5.952, 6.167, 14.569], [5.97, 3.949, 15.528], [3.98, 2.613, 15.695], [7.97, 2.59, 15.687], [3.965, 5.309, 15.73], [7.948, 5.318, 15.758], [4.234, 7.961, 15.942], [1.957, 3.969, 15.989], [7.72, -0.047, 16.03], [5.967, 2.039, 16.935], [1.973, 1.792, 16.765], [5.953, 5.875, 16.957], [1.964, 6.105, 16.84], [3.968, 3.966, 18.098], [-0.052, 3.967, 18.119], [3.958, 1.326, 18.136], [-0.036, 1.351, 18.149], [5.962, -0.036, 18.131], [1.953, -0.029, 18.173], [3.958, 6.615, 18.159], [-0.043, 6.596, 18.173], [5.971, 5.976, 19.316], [1.948, 5.944, 19.264], [5.969, 1.964, 19.299], [1.955, 2.018, 19.225], [3.957, -0.034, 20.494], [-0.037, -0.036, 20.483], [3.958, 5.326, 20.408], [-0.042, 5.286, 20.49], [5.956, 3.966, 20.464], [1.961, 3.968, 20.471], [3.958, 2.605, 20.407], [-0.04, 2.644, 20.469], [5.96, 1.964, 21.657], [1.958, 1.943, 21.618], [5.957, 5.969, 21.666], [1.963, 5.984, 21.64]]}}, {"contact_face": "(0001)", "contact_strains_percent": [2.1, -1.7], "area_angstrom2": 96.1, "formula": "Be48Ni83Sc22Te54", "electron_barrier_eV": 1.52, "hole_barrier_eV": 0.88, "interface_energy_J_per_m2": 0.24, "rough_electron_barriers_at_the_semiconductors_upper_and_lower_faces_from_the_field_in_its_middle_eV": [1.73, 1.32], "k_mesh": [4, 2, 1], "largest_force_eV_per_angstrom": 0.041, "relaxation_settled": true, "thickest_mixed_layer_angstrom": 1.0, "contact_atoms": 105, "contact_atoms_over_3.6_angstrom_from_the_semiconductors": 71, "structure_from_the_learned_potential": {"lattice_angstrom": [[-8.005, 0.0, 0.0], [-4.002, -12.007, 0.0], [-4.031, -1.317, 38.734]], "species": ["Ni", "Ni", "Ni", "Ni", "Ni", "Ni", "Ni", "Ni", "Ni", "Ni", "Ni", "Ni", "Ni", "Ni", "Ni", "Sc", "Sc", "Sc", "Sc", "Sc", "Ni", "Ni", "Ni", "Ni", "Ni", "Ni", "Ni", "Ni", "Ni", "Te", "Be", "Te", "Te", "Te", "Te", "Sc", "Te", "Be", "Be", "Be", "Be", "Be", "Te", "Te", "Te", "Te", "Te", "Te", "Be", "Be", "Be", "Be", "Be", "Be", "Te", "Te", "Te", "Te", "Te", "Te", "Be", "Be", "Be", "Be", "Be", "Be", "Te", "Te", "Te", "Te", "Te", "Te", "Be", "Be", "Be", "Be", "Be", "Be", "Te", "Te", "Te", "Te", "Te", "Te", "Be", "Be", "Be", "Be", "Be", "Be", "Te", "Te", "Te", "Te", "Te", "Te", "Be", "Be", "Be", "Be", "Be", "Be", "Te", "Te", "Te", "Te", "Te", "Te", "Be", "Be", "Be", "Be", "Be", "Be", "Te", "Te", "Te", "Te", "Te", "Te", "Be", "Be", "Be", "Be", "Be", "Te", "Te", "Te", "Te", "Sc", "Te", "Te", "Be", "Ni", "Ni", "Ni", "Ni", "Ni", "Ni", "Ni", "Ni", "Ni", "Sc", "Sc", "Sc", "Sc", "Sc", "Ni", "Ni", "Ni", "Ni", "Ni", "Ni", "Ni", "Ni", "Ni", "Ni", "Ni", "Ni", "Ni", "Ni", "Ni", "Sc", "Sc", "Sc", "Sc", "Sc", "Ni", "Ni", "Ni", "Ni", "Ni", "Ni", "Ni", "Ni", "Ni", "Ni", "Ni", "Ni", "Ni", "Ni", "Ni", "Ni", "Ni", "Ni", "Ni", "Ni", "Ni", "Ni", "Ni", "Ni", "Ni", "Sc", "Sc", "Sc", "Sc", "Sc", "Ni", "Ni", "Ni", "Ni", "Ni", "Ni", "Ni", "Ni", "Ni", "Ni"], "cartesian_positions_angstrom": [[-6.145, -10.068, -15.43], [-4.096, -4.06, -15.432], [-8.11, -4.067, -15.424], [-4.093, -1.651, -15.398], [-8.114, -11.258, -15.394], [-8.099, -1.663, -15.388], [-6.105, -5.243, -15.392], [-8.117, -8.865, -15.346], [-4.106, -6.47, -15.342], [-2.095, -2.885, -15.38], [-8.104, -6.482, -15.343], [-4.143, -8.846, -15.328], [-4.129, -11.274, -15.356], [-6.102, -0.436, -15.313], [-10.117, -7.672, -15.238], [-10.163, -10.012, -13.935], [-2.087, -0.509, -13.924], [-6.127, -7.613, -13.887], [-6.091, -2.799, -13.861], [-2.088, -5.335, -13.82], [-4.788, -5.163, -13.441], [-3.429, -2.937, -13.439], [-7.417, -5.151, -13.438], [-8.757, -2.921, -13.419], [-5.006, -10.091, -13.421], [-4.69, -0.383, -13.317], [-7.404, -0.416, -13.297], [-3.466, -7.715, -13.129], [-8.753, -7.776, -13.136], [-7.454, -10.026, -12.241], [-10.135, -7.857, -11.38], [-3.846, -9.759, -11.317], [-8.053, -6.088, -11.295], [-7.966, -1.917, -11.28], [-4.019, -5.953, -11.274], [-9.872, -11.784, -11.211], [-3.977, -1.955, -11.259], [-6.013, -9.966, -10.04], [-6.03, -6.121, -9.864], [-1.968, -1.88, -9.843], [-2.011, -5.814, -9.812], [-5.985, -2.186, -9.764], [-6.0, -11.898, -8.532], [-9.994, -7.952, -8.639], [-6.036, -8.079, -8.522], [-1.992, -3.871, -8.448], [-6.011, -4.141, -8.442], [-5.986, -0.099, -8.406], [-3.974, -8.016, -7.159], [-8.046, -7.998, -7.127], [-4.014, -11.988, -7.064], [-7.979, -12.001, -7.049], [-3.995, -4.007, -7.033], [-8.012, -4.001, -7.021], [-8.014, -6.021, -5.669], [-8.009, -1.99, -5.655], [-3.992, -6.031, -5.685], [-3.994, -2.001, -5.651], [-8.016, -9.987, -5.68], [-3.99, -9.986, -5.685], [-6.004, -10.006, -4.245], [-6.004, -6.004, -4.245], [-10.006, -10.006, -4.245], [-2.001, -6.004, -4.245], [-2.001, -2.001, -4.245], [-6.004, -2.001, -4.245], [-6.004, -8.005, -2.83], [-6.004, -4.002, -2.83], [-10.006, -8.005, -2.83], [-2.001, -4.002, -2.83], [-2.001, 0.0, -2.83], [-6.004, 0.0, -2.83], [-4.002, -12.007, -1.415], [-4.002, -8.005, -1.415], [-8.005, -12.007, -1.415], [-8.005, -8.005, -1.415], [-8.005, -4.002, -1.415], [-4.002, -4.002, -1.415], [-4.002, -10.006, 0.0], [-4.002, -6.004, 0.0], [-8.005, -10.006, 0.0], [-8.005, -6.004, 0.0], [-8.005, -2.001, 0.0], [-4.002, -2.001, 0.0], [-6.004, -2.001, 1.415], [-10.006, -10.006, 1.415], [-2.001, -2.001, 1.415], [-6.004, -10.006, 1.415], [-6.004, -6.004, 1.415], [-2.001, -6.004, 1.415], [-6.004, 0.0, 2.83], [-10.006, -8.005, 2.83], [-2.001, 0.0, 2.83], [-6.004, -8.005, 2.83], [-6.004, -4.002, 2.83], [-2.001, -4.002, 2.83], [-4.002, -4.002, 4.245], [-8.005, -12.007, 4.245], [-8.005, -4.002, 4.245], [-4.002, -12.007, 4.245], [-4.002, -8.005, 4.245], [-8.005, -8.005, 4.245], [-4.015, -1.996, 5.664], [-8.005, -10.015, 5.652], [-8.025, -1.999, 5.664], [-3.993, -10.012, 5.663], [-3.996, -6.002, 5.666], [-8.007, -6.003, 5.661], [-6.004, -10.037, 7.053], [-6.025, -1.97, 7.061], [-6.004, -6.018, 7.066], [-2.022, -1.996, 7.085], [-9.995, -9.946, 7.092], [-10.004, -6.062, 7.098], [-5.972, -8.051, 8.45], [-6.025, -3.989, 8.466], [-2.023, -4.004, 8.497], [-10.036, -11.981, 8.5], [-9.803, -8.004, 8.531], [-6.044, -12.01, 8.525], [-3.855, -8.04, 9.645], [-8.028, -3.816, 9.856], [-4.035, -3.965, 9.882], [-4.042, -11.983, 9.913], [-4.049, -0.126, 9.933], [-4.145, -6.063, 11.197], [-7.924, -1.91, 11.369], [-4.158, -2.085, 11.369], [-3.977, -9.973, 11.381], [-6.282, -8.19, 11.33], [-7.832, -5.692, 11.468], [-8.238, -10.224, 11.539], [-9.995, -6.63, 11.965], [-4.872, -8.929, 13.535], [-11.472, -11.379, 13.533], [-7.658, -4.17, 13.54], [-3.405, -6.648, 13.557], [-7.421, -8.888, 13.572], [-0.9, -1.799, 13.577], [-8.83, -11.428, 13.599], [-3.371, -1.714, 13.616], [-8.8, -6.631, 13.622], [-6.117, -1.823, 13.87], [-10.134, -9.026, 13.929], [-6.156, -11.336, 13.944], [-2.232, -4.189, 14.077], [-6.108, -6.48, 14.115], [-6.133, -4.14, 15.474], [-8.142, -0.573, 15.517], [-10.153, -11.405, 15.537], [-4.142, -7.783, 15.54], [-8.143, -2.972, 15.535], [-6.138, -8.975, 15.55], [-4.138, -10.184, 15.541], [-4.144, -2.976, 15.543], [-10.149, -6.591, 15.561], [-4.145, -5.366, 15.552], [-4.153, -0.584, 15.568], [-8.146, -10.189, 15.571], [-2.139, -1.766, 15.583], [-8.139, -7.79, 15.583], [-8.143, -5.364, 15.584], [-10.143, -8.988, 17.585], [-6.147, -6.591, 17.62], [-2.127, -4.179, 17.601], [-6.14, -1.761, 17.576], [-6.146, -11.391, 17.577], [-8.806, -6.582, 17.511], [-4.816, -4.168, 17.476], [-0.778, -1.764, 17.499], [-8.82, -11.379, 17.514], [-4.804, -8.995, 17.498], [-3.487, -6.588, 17.5], [-7.448, -4.15, 17.487], [-3.489, -1.784, 17.511], [-11.491, -11.386, 17.5], [-7.469, -9.008, 17.515], [-10.144, -6.586, 19.453], [-6.135, -4.177, 19.442], [-2.137, -1.777, 19.448], [-10.149, -11.38, 19.467], [-6.14, -8.982, 19.472], [-4.146, -7.788, 19.457], [-8.138, -5.377, 19.447], [-4.136, -2.978, 19.453], [-8.145, -0.574, 19.459], [-8.141, -10.183, 19.479], [-8.139, -7.792, 19.459], [-4.138, -5.379, 19.448], [-8.142, -2.975, 19.449], [-4.141, -0.576, 19.467], [-4.144, -10.176, 19.459], [-10.143, -8.989, 21.303], [-6.136, -6.579, 21.302], [-2.129, -4.193, 21.287], [-6.138, -1.765, 21.288], [-6.153, -11.385, 21.285], [-8.794, -6.61, 21.398], [-4.802, -4.163, 21.392], [-0.819, -1.781, 21.416], [-8.797, -11.374, 21.426], [-4.829, -8.98, 21.453], [-3.481, -6.609, 21.402], [-7.457, -4.164, 21.389], [-3.453, -1.782, 21.426], [-11.523, -11.364, 21.409], [-7.452, -8.981, 21.457]]}, "structure_relaxed_in_r2scan": {"lattice_angstrom": [[-8.005, 0.0, 0.0], [-4.002, -12.007, 0.0], [-4.023, -1.322, 38.77]], "species": ["Ni", "Ni", "Ni", "Ni", "Ni", "Ni", "Ni", "Ni", "Ni", "Ni", "Ni", "Ni", "Ni", "Ni", "Ni", "Sc", "Sc", "Sc", "Sc", "Sc", "Ni", "Ni", "Ni", "Ni", "Ni", "Ni", "Ni", "Ni", "Ni", "Te", "Be", "Te", "Te", "Te", "Te", "Sc", "Te", "Be", "Be", "Be", "Be", "Be", "Te", "Te", "Te", "Te", "Te", "Te", "Be", "Be", "Be", "Be", "Be", "Be", "Te", "Te", "Te", "Te", "Te", "Te", "Be", "Be", "Be", "Be", "Be", "Be", "Te", "Te", "Te", "Te", "Te", "Te", "Be", "Be", "Be", "Be", "Be", "Be", "Te", "Te", "Te", "Te", "Te", "Te", "Be", "Be", "Be", "Be", "Be", "Be", "Te", "Te", "Te", "Te", "Te", "Te", "Be", "Be", "Be", "Be", "Be", "Be", "Te", "Te", "Te", "Te", "Te", "Te", "Be", "Be", "Be", "Be", "Be", "Be", "Te", "Te", "Te", "Te", "Te", "Te", "Be", "Be", "Be", "Be", "Be", "Te", "Te", "Te", "Te", "Sc", "Te", "Te", "Be", "Ni", "Ni", "Ni", "Ni", "Ni", "Ni", "Ni", "Ni", "Ni", "Sc", "Sc", "Sc", "Sc", "Sc", "Ni", "Ni", "Ni", "Ni", "Ni", "Ni", "Ni", "Ni", "Ni", "Ni", "Ni", "Ni", "Ni", "Ni", "Ni", "Sc", "Sc", "Sc", "Sc", "Sc", "Ni", "Ni", "Ni", "Ni", "Ni", "Ni", "Ni", "Ni", "Ni", "Ni", "Ni", "Ni", "Ni", "Ni", "Ni", "Ni", "Ni", "Ni", "Ni", "Ni", "Ni", "Ni", "Ni", "Ni", "Ni", "Sc", "Sc", "Sc", "Sc", "Sc", "Ni", "Ni", "Ni", "Ni", "Ni", "Ni", "Ni", "Ni", "Ni", "Ni"], "cartesian_positions_angstrom": [[-6.157, -10.062, -15.422], [-4.1, -4.06, -15.445], [-8.117, -4.058, -15.434], [-4.094, -1.65, -15.429], [-8.125, -11.256, -15.424], [-8.118, -1.65, -15.405], [-6.116, -5.238, -15.404], [-8.129, -8.863, -15.388], [-4.127, -6.468, -15.381], [-2.102, -2.874, -15.388], [-8.11, -6.469, -15.382], [-4.134, -8.858, -15.369], [-4.127, -11.266, -15.384], [-6.113, -0.439, -15.323], [-10.126, -7.658, -15.267], [-10.145, -10.012, -13.958], [-2.095, -0.469, -13.922], [-6.146, -7.647, -13.91], [-6.098, -2.793, -13.886], [-2.101, -5.336, -13.846], [-4.793, -5.186, -13.456], [-3.436, -2.912, -13.451], [-7.43, -5.173, -13.447], [-8.752, -2.904, -13.429], [-4.945, -10.082, -13.429], [-4.721, -0.449, -13.342], [-7.388, -0.403, -13.294], [-3.48, -7.698, -13.213], [-8.785, -7.716, -13.196], [-7.407, -10.04, -12.181], [-10.176, -7.848, -11.48], [-3.81, -9.782, -11.298], [-8.058, -6.111, -11.298], [-7.977, -1.887, -11.289], [-4.034, -5.981, -11.28], [-9.82, -11.771, -11.209], [-3.969, -1.97, -11.257], [-5.998, -9.974, -10.021], [-6.034, -6.136, -9.868], [-1.964, -1.877, -9.841], [-2.017, -5.86, -9.811], [-5.993, -2.164, -9.774], [-5.997, -11.913, -8.5], [-9.985, -7.965, -8.588], [-6.024, -8.074, -8.493], [-1.995, -3.893, -8.461], [-6.019, -4.123, -8.46], [-5.982, -0.089, -8.391], [-3.962, -8.01, -7.14], [-8.039, -7.992, -7.109], [-4.012, -11.994, -7.055], [-7.975, -12.007, -7.041], [-3.998, -4.009, -7.048], [-8.014, -4.003, -7.035], [-8.009, -6.013, -5.657], [-8.011, -1.994, -5.65], [-3.998, -6.023, -5.673], [-3.993, -2.006, -5.646], [-8.017, -9.991, -5.666], [-3.987, -9.989, -5.671], [-6.004, -10.006, -4.245], [-6.004, -6.004, -4.245], [-10.006, -10.006, -4.245], [-2.001, -6.004, -4.245], [-2.001, -2.001, -4.245], [-6.004, -2.001, -4.245], [-6.004, -8.005, -2.83], [-6.004, -4.002, -2.83], [-10.006, -8.005, -2.83], [-2.001, -4.002, -2.83], [-2.001, 0.0, -2.83], [-6.004, 0.0, -2.83], [-4.002, -12.007, -1.415], [-4.002, -8.005, -1.415], [-8.005, -12.007, -1.415], [-8.005, -8.005, -1.415], [-8.005, -4.002, -1.415], [-4.002, -4.002, -1.415], [-4.002, -10.006, 0.0], [-4.002, -6.004, 0.0], [-8.005, -10.006, 0.0], [-8.005, -6.004, 0.0], [-8.005, -2.001, 0.0], [-4.002, -2.001, 0.0], [-6.004, -2.001, 1.415], [-10.006, -10.006, 1.415], [-2.001, -2.001, 1.415], [-6.004, -10.006, 1.415], [-6.004, -6.004, 1.415], [-2.001, -6.004, 1.415], [-6.004, 0.0, 2.83], [-10.006, -8.005, 2.83], [-2.001, 0.0, 2.83], [-6.004, -8.005, 2.83], [-6.004, -4.002, 2.83], [-2.001, -4.002, 2.83], [-4.002, -4.002, 4.245], [-8.005, -12.007, 4.245], [-8.005, -4.002, 4.245], [-4.002, -12.007, 4.245], [-4.002, -8.005, 4.245], [-8.005, -8.005, 4.245], [-4.011, -1.994, 5.663], [-8.006, -10.012, 5.646], [-8.021, -1.997, 5.661], [-3.993, -10.016, 5.652], [-3.994, -5.996, 5.656], [-8.006, -6.001, 5.652], [-6.002, -10.039, 7.051], [-6.021, -1.966, 7.07], [-6.0, -6.002, 7.058], [-2.016, -1.996, 7.091], [-9.998, -9.95, 7.087], [-10.002, -6.053, 7.093], [-5.985, -8.037, 8.426], [-6.024, -3.983, 8.465], [-2.015, -4.004, 8.5], [-10.029, -11.975, 8.501], [-9.835, -8.001, 8.507], [-6.037, -12.007, 8.525], [-3.876, -8.028, 9.641], [-8.019, -3.814, 9.874], [-4.029, -3.977, 9.882], [-4.037, -11.96, 9.92], [-4.038, -0.135, 9.937], [-4.153, -6.053, 11.21], [-7.898, -1.889, 11.357], [-4.159, -2.096, 11.36], [-3.946, -9.931, 11.37], [-6.276, -8.2, 11.308], [-7.837, -5.713, 11.454], [-8.223, -10.236, 11.535], [-10.004, -6.638, 11.971], [-4.876, -8.956, 13.528], [-11.472, -11.386, 13.533], [-7.678, -4.202, 13.537], [-3.413, -6.657, 13.552], [-7.416, -8.896, 13.567], [-0.885, -1.811, 13.568], [-8.826, -11.428, 13.604], [-3.369, -1.716, 13.608], [-8.79, -6.622, 13.616], [-6.109, -1.835, 13.851], [-10.132, -9.022, 13.927], [-6.156, -11.328, 13.941], [-2.239, -4.205, 14.08], [-6.102, -6.483, 14.112], [-6.139, -4.146, 15.459], [-8.131, -0.588, 15.514], [-10.152, -11.405, 15.533], [-4.141, -7.789, 15.545], [-8.145, -2.972, 15.533], [-6.136, -8.974, 15.545], [-4.133, -10.184, 15.541], [-4.146, -2.978, 15.544], [-10.148, -6.597, 15.551], [-4.154, -5.38, 15.563], [-4.158, -0.591, 15.56], [-8.15, -10.182, 15.578], [-2.139, -1.762, 15.575], [-8.131, -7.783, 15.585], [-8.136, -5.376, 15.596], [-10.145, -8.987, 17.593], [-6.148, -6.592, 17.626], [-2.13, -4.173, 17.607], [-6.143, -1.759, 17.577], [-6.149, -11.396, 17.571], [-8.816, -6.584, 17.514], [-4.828, -4.166, 17.469], [-0.777, -1.77, 17.496], [-8.822, -11.383, 17.51], [-4.806, -9.009, 17.499], [-3.476, -6.588, 17.5], [-7.45, -4.149, 17.486], [-3.488, -1.78, 17.507], [-11.498, -11.384, 17.5], [-7.471, -9.006, 17.517], [-10.146, -6.586, 19.463], [-6.135, -4.178, 19.448], [-2.14, -1.779, 19.455], [-10.15, -11.381, 19.474], [-6.142, -8.987, 19.479], [-4.148, -7.787, 19.463], [-8.139, -5.379, 19.454], [-4.138, -2.981, 19.456], [-8.146, -0.576, 19.468], [-8.14, -10.187, 19.487], [-8.14, -7.792, 19.466], [-4.14, -5.378, 19.446], [-8.141, -2.978, 19.456], [-4.143, -0.58, 19.475], [-4.142, -10.177, 19.469], [-10.146, -8.989, 21.309], [-6.138, -6.57, 21.313], [-2.129, -4.2, 21.298], [-6.139, -1.762, 21.299], [-6.155, -11.391, 21.283], [-8.793, -6.606, 21.415], [-4.803, -4.164, 21.411], [-0.825, -1.797, 21.426], [-8.81, -11.382, 21.441], [-4.834, -8.974, 21.458], [-3.485, -6.594, 21.417], [-7.453, -4.165, 21.408], [-3.452, -1.794, 21.44], [-11.514, -11.369, 21.425], [-7.453, -8.979, 21.465]]}}], "notes_on_the_results": {"notes": ["in cells 1 and 2 the two interfaces together are rich in the semiconductor's anions, as the search could choose among a face's endings and add atoms; a real contact with fewer to draw on could have another barrier", "in 1 of its 2 cells the two crystals have mixed, so the interface isn't abrupt: the barrier there is that of the mixed layer found, and not of the contact's own crystal and face, and the interface energy includes the heat of that reaction, as far as this thin cell and short search let it go", "the search could add or remove atoms at the chemical potentials given, as if from a reservoir, and the interface energy includes what that gained; had the two crystals been their only source, with pure elements left over, the same cells would give 0.81 J/m², or less if those elements reacted in turn", "the learned potential has no spin; in r²SCAN the moments were started parallel, and some may have turned over; no other start was tried, though another order may lie lower, and the real crystal may be antiferromagnetic or nonmagnetic"]}, "run_times": ["structure search with the learned potential PET-MAD, 2 runs (136 to 207 atoms): 853 to 1,122 s each on 16 vCPUs (AMD EPYC).", "r²SCAN relaxation in our DFT code (136 atoms): 697 s on 16 vCPUs (Intel Xeon).", "r²SCAN single point in our DFT code (136 atoms): 2,441 s on 60 vCPUs (Intel Xeon).", "r²SCAN relaxation in our DFT code (207 atoms): 328 s on 60 vCPUs (AMD EPYC).", "r²SCAN single point in our DFT code (207 atoms): 343 s on 60 vCPUs (AMD EPYC).", "r²SCAN relaxation of the bulk contact, strained and unstrained, in our DFT code, 2 runs (6 atoms): 69 to 167 s each on 4 vCPUs (AMD EPYC, Intel Xeon)."]}